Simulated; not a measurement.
{"formula": "ZrCu3Al2", "space_group": "P6/mmm", "property": "relaxed structure and formation energy", "method": {"name": "r²SCAN", "program": "dft", "known_error": "On alloys and other crystals with few anions or none in our tests, it missed measured formation enthalpies by 0.05 eV per atom and volumes by 1.5% on average. Its competing phases and elements may have used any of our builds. Put on one zero, their energies agreed within 0.13 meV per atom in nine of ten, but about one magnetic run in fifty ended in another state."}, "notes": ["A learned potential took the relaxation's first steps, and DFT finished it. No distortion of lower symmetry was looked for, except any that an order of spins or orbitals brings, so the crystal may be unstable against one.", "The hull is built from a list of measured and predicted phases of these elements, in the same method. Most of those were relaxed by a learned potential and then loosely by DFT, which in a few left the potential's cell as it was.", "In our tests the cohesive energies of 22 transition metals missed by 0.4 eV per atom on average, and a compound carries its elements' errors in proportion.", "The states at the Fermi level are averaged over about 0.1 eV.", "The formation energy is relative to ω-Zr (lower in r²SCAN than its usual form), fcc Cu and fcc Al.", "Our list of phases has no other structure of this formula, so none was compared."], "caution": "Some of these results are doubtful; see the notes after them.", "structure": {"cell": {"a": 5.089, "c": 3.919}, "sites": [["Zr", "1a", 0, 0, 0], ["Cu", "3g", 0.5, 0, 0.5], ["Al", "2c", "1/3", "2/3", 0]], "relaxed_in": "r²SCAN", "before_relaxation": {"source": "a calculated one from the Alexandria database", "space_group": "P6/mmm", "cell": {"a": 5.108, "c": 3.983}, "sites": [["Zr", "1a", 0, 0, 0], ["Cu", "3g", 0.5, 0, 0.5], ["Al", "2c", "1/3", "2/3", 0]]}}, "values": {"formation_energy_eV_per_atom": -0.303, "energy_above_hull_meV_per_atom": 90, "cohesive_energy_eV_per_atom": 4.4, "band_gap_eV": 0.0, "states_at_fermi_level_per_eV_per_atom": 0.47, "unenhanced_sommerfeld_coefficient_mJ_per_K2_per_mol_of_atoms": 1.1, "density_g_per_cm3": 6.34, "volume_Å3_per_atom": 14.65, "magnetic_order": "ferromagnetic", "kind_of_order_is_decided_in_this_method": true, "net_moment_μB_per_formula_unit": 0.52, "dimensions_of_bonding": 3, "is_polar": false, "nearest_neighbours_Å": {"Cu–Al": 2.45, "Zr–Al": 2.94}, "neighbours": {"Zr": "6 Al at 2.94 Å and 12 Cu at 3.21 Å", "Cu": "4 Al at 2.45 Å, 4 Cu at 2.54 Å and 4 Zr at 3.21 Å [icosahedron]", "Al": "6 Cu at 2.45 Å, 3 Zr at 2.94 Å and 3 Al at 2.94 Å"}, "shortest_distances_of_other_pairs_Å": {"Zr–Zr": 3.92}, "lowest_mixture_of_other_formulas": [{"formula": "Zr6Cu16Al7", "space_group": "Fm-3m", "share_of_atoms": 0.595, "formation_energy_eV_per_atom": -0.39, "structure_is_from": "the Materials Project"}, {"formula": "ZrCu6Al6", "space_group": "Immm", "share_of_atoms": 0.333, "formation_energy_eV_per_atom": -0.373, "structure_is_from": "Alexandria"}, {"formula": "ZrCuAl2", "space_group": "R-3m", "share_of_atoms": 0.072, "formation_energy_eV_per_atom": -0.521, "structure_is_from": "Alexandria"}], "energy_above_that_mixture_meV_per_atom": 90}, "notes_on_the_results": {"notes": ["DFT often gives a metal weak moments that the real one lacks, so this one's may not be real."]}, "run_times": {"relaxation_and_ground_state": ["The learned potential PET-MAD, first guess at the structure, which DFT may not use (6 atoms): 15 s on 4 vCPUs (AMD EPYC).", "r²SCAN single point, 11 runs: from 7 s (6 atoms, 441 k-points, light settings) to 49 s (12 atoms, 240 k-points, spin-polarised, light settings) on 4 vCPUs (Intel Xeon), summing to 3.4 min.", "r²SCAN single point, 2 runs (spin-polarised): 27 s (12 atoms, 650 k-points) and 52 s (24 atoms, 144 k-points, light settings) on 16 vCPUs (Intel Xeon).", "r²SCAN relaxation (6 atoms, 640 k-points, spin-polarised, 5 steps): 5 s on 16 vCPUs (AMD EPYC).", "r²SCAN single point with band energies (6 atoms, 1,300 k-points, bands at 213 k-points, spin-polarised): 11 s on 16 vCPUs (Intel Xeon).", "Together these used 40 vCPU-minutes."]}}